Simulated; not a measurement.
{"formula": "Na3USe4", "space_group": "Cmmm", "property": "Bader charges", "method": {"name": "r²SCAN+rVV10, with Bader's analysis of the density", "program": "our DFT code", "known_error": "In our tests on over 100 crystals, our DFT code's and VASP's mean charges of an element differed by 0.01 e in the median, and by about 0.3 e at most, in perchlorates, where our DFT code's match a calculation with all the electrons."}, "notes": ["A Bader charge is not an oxidation state: in a salt it's usually smaller, and in an alloy it also counts how the atoms share the space.", "Our own script averages the atoms' charges, and gives any maximum of the density on a bond between two like atoms of a non-metal or metalloid to those atoms.", "The values leave out spin–orbit coupling.", "The remaining notes are on the crystal's structure and ground state.", "A partly filled 5f shell has several states in r²SCAN, and a calculation can end in one that is up to 0.1 eV per atom above the lowest, with another gap and another ranking of the magnetic orders.", "The ground state's moments on uranium are the spins alone, without the orbital moments that spin–orbit coupling brings. The real moments on uranium, and their order, may be quite different, or they may vanish.", "r²SCAN puts the filled 5f levels of uranium too high and the empty ones too low, so the real gap may be much wider than r²SCAN's.", "With spin–orbit coupling a gap in r²SCAN+rVV10 is usually too narrow, so it needn't be nearer the real one than the gap without.", "r²SCAN+rVV10 can choose the wrong magnetic order, or give one to a crystal that really has none."], "caution": "The crystal's structure or ground state is in some doubt; see the notes after the results.", "structure": {"cell": {"a": 8.314, "b": 11.568, "c": 4.19}, "sites": [["Na", "2a", 0, 0, 0], ["Na", "4f", 0.25, 0.25, 0.5], ["U", "2b", 0.5, 0, 0], ["Se", "4h", 0.2711, 0, 0.5], ["Se", "4i", 0, 0.2695, 0]], "relaxed_in": "r²SCAN+rVV10", "starting_structure": "a calculated one, made by putting other elements into a structure from the Materials Project or the Crystallography Open Database and relaxing it with the learned potential PET-OMat"}, "values": {"mean_charges_e": {"Na": 0.86, "U": 2.02, "Se": -1.15}, "mean_basin_volumes_Å3": {"Na": 9.5, "U": 19.9, "Se": 38.3}}, "ground_state": {"method": "r²SCAN+rVV10", "program": "our DFT code", "energy_above_hull_meV_per_atom": 27, "magnetic_order": "antiferromagnetic"}, "notes_on_the_results": {"notes": ["The remaining notes are on the crystal's structure and ground state.", "The crystal lies 27 meV per atom above another structure of this formula, one from Alexandria in space group P2/c."]}, "run_times": {"this_property": ["Our DFT code, r²SCAN+rVV10 single point with Bader charges (16 atoms, 128 k-points, spin-polarised): 41 s on 16 vCPUs (Intel Xeon)."]}}